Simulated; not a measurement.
{"formula": "Pd4Se", "space_group": "P-42_1c", "property": "relaxed structure and formation energy", "method": {"name": "r²SCAN", "program": "dft", "known_error": "On compounds other than oxides and halides in our tests, it missed measured formation enthalpies by 0.06 eV per atom and volumes by 1.6% on average."}, "notes": ["A learned potential took the relaxation's first steps, and DFT finished it. No distortion of lower symmetry was looked for, except any that an order of spins or orbitals brings, so the crystal may be unstable against one.", "The hull is built from a list of measured and predicted phases of these elements, in the same method. Most of those were relaxed by a learned potential and then loosely by DFT, which in a few left the potential's cell as it was.", "In our tests the cohesive energies of 22 transition metals missed by 0.4 eV per atom on average, and a compound carries its elements' errors in proportion.", "The states at the Fermi level are averaged over about 0.1 eV.", "The formation energy is relative to fcc Pd (ferromagnetic in r²SCAN, unlike the real metal; the moments lower it by about 10 meV per atom) and trigonal Se.", "Our list of phases has no other structure of this formula, so none was compared."], "structure": {"cell": {"a": 5.273, "c": 5.689}, "sites": [["Pd", "8e", 0.1296, 0.2681, 0.3441], ["Se", "2a", 0, 0, 0]], "relaxed_in": "r²SCAN", "before_relaxation": {"source": "a calculated one from the Materials Project", "space_group": "P-42_1c", "cell": {"a": 5.281, "c": 5.689}, "sites": [["Pd", "8e", 0.1292, 0.2683, 0.3445], ["Se", "2a", 0, 0, 0]]}}, "values": {"formation_energy_eV_per_atom": -0.174, "energy_above_hull_meV_per_atom": 0, "cohesive_energy_eV_per_atom": 3.96, "band_gap_eV": 0.0, "states_at_fermi_level_per_eV_per_atom": 0.45, "unenhanced_sommerfeld_coefficient_mJ_per_K2_per_mol_of_atoms": 1.05, "density_g_per_cm3": 10.6, "volume_Å3_per_atom": 15.82, "magnetic_order": "none", "dimensions_of_bonding": 3, "is_polar": false, "nearest_neighbours_Å": {"Pd–Se": 2.47}, "neighbours": {"Pd": "2 Se at 2.47 and 2.51 Å (141° apart) and 10 Pd at 2.80 to 3.14 Å", "Se": "8 Pd (4 at 2.47 and 4 at 2.51 Å) [SePd₈ triangular dodecahedron]"}, "lowest_mixture_of_other_formulas": [{"formula": "Pd7Se4", "space_group": "P2_12_12", "share_of_atoms": 0.55, "formation_energy_eV_per_atom": -0.302, "structure_is_from": "the Materials Project"}, {"formula": "Pd", "share_of_atoms": 0.45}], "energy_above_that_mixture_meV_per_atom": -8}, "measured": ["Measured: band gap 0 eV (a metal, no gap).", "Measured: density 10.74 g/cm³ (pycnometry)."], "notes_on_the_results": {"notes": ["The relaxed crystal is itself among the listed phases, one from the Materials Project, and the Materials Project or the COD lists a sample in its space group.", "No lower state came from starting with parallel spins."]}, "run_times": {"relaxation_and_ground_state": ["r²SCAN single point, 5 runs (10 atoms): from 9 s (192 k-points, light settings) to 75 s (192 k-points, spin-polarised, light settings) on 4 vCPUs, summing to 2.8 min.", "r²SCAN relaxation (10 atoms, 250 k-points, 7 steps): 1.9 min on 4 vCPUs (AMD EPYC).", "r²SCAN single point with band energies (10 atoms, 288 k-points, bands at 153 k-points): 24 s on 16 vCPUs (Intel Xeon).", "Together these used 25 vCPU-minutes."]}}